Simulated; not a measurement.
{"property": "adsorption energy", "adsorbate": "PH3", "adsorbate_name": "phosphine", "adsorbate_formula": "H3P", "surface": "a free monolayer of WSe₂", "series": ["Adsorption of the hydrides of Si, P, S and Cl on a free monolayer of WSe₂, changing the element", "Adsorption of the hydrides of group 15 on a free monolayer of WSe₂, changing the element", "Adsorption of PH3 on layered materials, changing the material"], "definition": "The energy of the slab with one adsorbate, less those of the relaxed clean slab and the free adsorbate, so that a negative one means binding. It has no zero-point, thermal or spin–orbit term.", "method": "Plane-wave PAW DFT, with a dipole correction and Gaussian smearing of 0.01 eV, extrapolated to none. r²SCAN+rVV10 relaxed the slabs at a cutoff of 570 eV with a shifted 2×2 mesh. rev-vdW-DF2, RPBE-D3, HSE06-D3 and ωB97M-V are self-consistent single points on those structures, at 510 eV (570 for ωB97M-V). D3 is the dftd3 library's, with zero damping for RPBE and Becke–Johnson damping for HSE06. The free adsorbate is in a box, at Γ. The DFT code's cutoffs are the middle of a smooth edge, and its single points have its search for lower electronic states. The slab's runs have no spin, and that with the adsorbate was tested for a magnetic state.", "slab": "The sheet has the bulk crystal's lattice, and one atom is held so that it can't drift. Its cell has 32 Se and 16 W, and one adsorbate on one side, which is 0.66 per nm².", "search": "The learned potential PET-MAD with D3 proposed poses from 80 starts and 48 further moves. DFT took a few steps in 10 trials, and went on to relax 4. The search was for the whole molecule, and didn't look for its reactions, whose products may lie much lower. Starts were put in contact, so a barrier may lie between the gas and a structure here.", "known_errors": "Against 9 measured energies of hydrocarbons, N₂ and CO on graphite or graphene, r²SCAN+rVV10 passed our check. It missed them by 0.01 eV on average (3% of their mean), and changes between like cases by 0.02 eV (7%). The other methods' errors in the energies were 6% in rev-vdW-DF2 and 6% in RPBE-D3. None of those adsorbates had P, so this case counts as unchecked. In 76 adsorptions of molecules on silicon and, less often, its oxide and nitride, mostly weak ones, the mean differences from our values corrected to CCSD(T) were 8% (0.05 eV) for r²SCAN+rVV10, 10% for rev-vdW-DF2, 12% for ωB97M-V, 15% for RPBE-D3 and 17% for HSE06-D3. In 70 random cases, two searches that were at least as thorough as this one differed by over 0.05 eV in five (by up to 1.2 eV, or about 50%), and in a sixth only one of them found a minimum with the molecule whole. So a lower structure is missed in a few per cent or more. In 25 cases, 1.3 to 2 times the area moved the energy by 0.02 eV on average (1%), and 0.19 at most. In 27 cases on nine crystalline faces, a slab half as thick again moved it by 0.01 eV on average (1%) and 0.08 at most, but on rutile TiO₂(110) the thickness moved it by up to 0.3 eV (12%).", "adsorption_energy_eV": {"r²SCAN+rVV10": -0.18, "rev-vdW-DF2": -0.18, "RPBE-D3": -0.21, "HSE06-D3": -0.31, "ωB97M-V": -0.22}, "agreement": "The 5 functionals agree on the sign. They span 0.13 eV, or 72% of r²SCAN+rVV10's value.", "in_r²SCAN+rVV10": {"geometry": {"about": "A bond here is a distance within 0.4 Å of the sum of two covalent radii, or 0.3 Å with H.", "binding": "No atom of it is within bonding distance of the surface, and it has no ordinary hydrogen bond.", "pair_that_comes_nearest_to_a_bond_ang": {"adsorbate P to surface Se": 3.57}, "height_of_its_lowest_P_over_the_outermost_Se_ang": 3.32, "its_most_changed_bonds_free_and_adsorbed_ang": {"P–H": [[1.419, 1.421], [1.419, 1.419], [1.419, 1.419]]}, "largest_move_in_the_slab_but_for_H_ang": {"Se": 0.01}, "shortest_distance_to_its_periodic_images_ang": 11.28}, "parts_of_the_energy_eV": {"straining_the_slab": 0.0, "straining_the_adsorbate": 0.0, "joining_the_two_in_those_shapes": -0.18}, "rVV10's_term_within_the_whole_eV": -0.12, "bader_charges_e": {"net_on_the_adsorbate's_atoms": 0.0}, "dipole_of_the_free_adsorbate_debye": 0.64, "shift_of_the_vacuum_level_on_adsorption_eV": -0.1, "vibrations": {"about": "Harmonic and unscaled. The slab is fixed. Modes against the surface are rough, and those under 100 cm⁻¹ aren't listed.", "free_per_cm": [2404, 2403, 2392, 1132, 1132, 1000], "adsorbed_per_cm": [2401, 2395, 2379, 1125, 1122, 992, 155, 144], "change_of_zero_point_energy_on_adsorption_eV": 0.02}, "structure": {"about": "In Å, from the slab's nearest atom, with z along the outward normal.", "cell_ang": [[13.2, 0.0, 0.0], [-6.6, 11.431, 0.0], [0.0, 0.0, 20.0]], "adsorbate": ["P -1.20 0.48 3.33", "H -1.43 0.34 4.72", "H -1.26 -0.91 3.08", "H 0.21 0.48 3.47"], "nearest_atoms_of_the_slab": ["Se 0.00 0.00 0.00", "Se -1.65 -2.86 0.01", "Se -3.30 0.00 0.01", "Se -1.65 2.86 0.01", "Se 1.65 2.86 0.01", "Se 1.65 -2.86 0.01", "Se 3.30 0.00 0.01", "W 0.00 -1.91 -1.66", "W -1.65 0.95 -1.66", "Se -4.95 -2.86 0.01"]}}, "orbital_levels_from_the_vacuum_eV": {"about": "A thin slab's edges differ from a thick crystal's, and may be those of either face. An empty level within 1.2 eV of the vacuum is left out.", "r²SCAN+rVV10": {"clean_slab_over_the_whole_zone": {"highest_filled": -5.35, "lowest_empty": -3.65}, "free_adsorbate": {"highest_filled": -6.95}, "clean_slab_on_the_mesh": {"highest_filled": -5.4, "lowest_empty": -3.58}, "with_the_adsorbate_on_the_mesh": {"highest_filled": -5.3, "lowest_empty": -3.47, "shares_of_those_on_the_adsorbate": [0.0, 0.0]}}, "HSE06": {"clean_slab_over_the_whole_zone": {"highest_filled": -5.48, "lowest_empty": -3.44}, "free_adsorbate": {"highest_filled": -7.51}, "clean_slab_on_the_mesh": {"highest_filled": -5.54, "lowest_empty": -3.36}, "with_the_adsorbate_on_the_mesh": {"highest_filled": -5.45, "lowest_empty": -3.27, "shares_of_those_on_the_adsorbate": [0.0, 0.0]}}}, "runs_below": "They are those on the slab with its adsorbate, and any that ran out of memory. The references' had like inputs, and are left out with their warnings. The first steps were stopped after six on purpose, which the DFT code can call a failure.", "run_times": ["search for poses with the learned potential PET-MAD-S 1.6.0 and D3 (52 atoms): 280 s on 16 vCPUs (AMD EPYC).", "r²SCAN+rVV10 first steps from several poses in the DFT code, 3 runs (52 atoms): 216 to 428 s each on 8 vCPUs (AMD EPYC).", "r²SCAN+rVV10 relaxation, 3 runs (52 atoms): 43 to 59 s each on 8 vCPUs (AMD EPYC).", "r²SCAN+rVV10 forces at displaced structures, for vibrations, in the DFT code (52 atoms): 925 s on 8 vCPUs (AMD EPYC).", "r²SCAN+rVV10 single point, 2 runs (52 atoms): 504 to 1,028 s each on 8 vCPUs (AMD EPYC, Intel Xeon).", "rev-vdW-DF2 and RPBE single points (52 atoms): 62 s on 8 vCPUs (AMD EPYC).", "HSE06 single point (52 atoms): 21 s on one H200.", "ωB97M-V single point (52 atoms): 51 s on one H200."]}